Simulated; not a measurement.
{"formula": "RbKAgBr3", "space_group": "P2_1/m", "property": "effective masses", "method": {"name": "r²SCAN+rVV10 without spin–orbit coupling or phonons, as the bare bands' conductivity masses, averaged over each edge's carriers at 300 K", "program": "The DFT code and BoltzTraP2 26.3.1", "known_error": "We have no test on bands as narrow as its holes', whose masses depend strongly on the functional, and whose real carriers often hop as small polarons, while in our tests the electrons' masses of 12 semiconductors were 8% off HSE06's."}, "notes": ["A carrier's mass is the harmonic mean over directions.", "The distance to the next band is the least at one k-point, among the states within 0.1 eV of the edge.", "The remaining notes are on the crystal's structure and ground state.", "r²SCAN+rVV10 puts Cu's and Ag's filled d levels too high, so such a compound's gap is typically 1 to 2 eV too narrow, and can close."], "values": {"electron_mass_mₑ": 0.62, "electron_masses_by_direction_mₑ": {"along b": 0.43, "at 4° from c": 0.68, "at 4° from the normal to the bc plane": 0.93}, "electron_density_of_states_mass_mₑ": 0.61, "effective_density_of_conduction_states_at_300_K_per_cm3": 1.2e+19, "conduction_bottom_at": "Γ", "distance_to_the_next_conduction_band_eV": 1.74, "hole_mass_mₑ": 3.8, "hole_masses_by_direction_mₑ": {"along b": 1.7, "along [101]": 6.1, "at 3° from [10−1]": 47}, "hole_density_of_states_mass_mₑ": 6.7, "effective_density_of_valence_states_at_300_K_per_cm3": 4.3e+20, "valence_top_at": "Γ", "distance_to_the_next_valence_band_eV": 0.0}, "structure": {"cell": {"a": 9.658, "b": 4.468, "c": 9.949, "beta": 102.94}, "sites": [["Rb", "2e", 0.188, 0.25, 0.2196], ["K", "2e", 0.6584, 0.25, 0.1519], ["Ag", "2e", 0.0803, 0.25, 0.5842], ["Br", "2e", 0.0946, 0.25, 0.8549], ["Br", "2e", 0.5683, 0.25, 0.8221], ["Br", "2e", 0.7874, 0.25, 0.4897]], "relaxed_in": "r²SCAN+rVV10", "starting_structure": "a calculated one from the Alexandria database"}, "ground_state": {"method": "r²SCAN+rVV10", "program": "dft", "energy_above_hull_meV_per_atom": 38, "magnetic_order": "none"}, "run_times": {"this_property": ["r²SCAN+rVV10 single point with band energies, 5 runs (12 atoms, 30 k-points): from 13 s (bands at 46 k-points) to 27 s (bands at 320 k-points) on 16 vCPUs (Intel Xeon), summing to 89 s.", "BoltzTraP2, band interpolation and Boltzmann transport (12 atoms, 10 bands, 439 irreducible k-points): 6 s on 4 vCPUs (Intel Xeon).", "Together these used 24 vCPU-minutes."]}}